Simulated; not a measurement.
{"formula": "PbCu2O2", "space_group": "C2/c", "property": "the gap and the moments in HISS, a hybrid with two range separations", "method": {"name": "a middle-range hybrid, starting from the crystal as relaxed in r²SCAN", "program": "dft", "run_in": "HISS", "in_general": "HISS has exact exchange only at middle range (Lucero et al., 2012). Spin–orbit coupling and zero-point motion are left out. Allowing for those, in our tests it usually beat HSE06 in main-group semiconductors above 1.5 eV (tetrahedral ones mostly within 0.3), copper and silver halides, and wide-gap ionic crystals, though there it stays too narrow. Narrower gaps were too wide, and transition-metal oxides' by up to 3 eV. The DFT code gives the levels and the moments, and our own scripts find the band edges among them.", "caveats": ["Spin–orbit coupling, which is left out, may narrow this gap. In our tests on 186 insulators with lead, pooled over methods from PBE and r²SCAN to hybrids and G₀W₀, it took 0.3 eV off the gap in the median, and up to 1.4.", "The authors of HISS fitted its three parameters partly to the band gaps of a small set of solids, and this crystal may have been among them."]}, "notes": ["The DFT code calculated the crystal as relaxed in r²SCAN, with no atom moved, in HISS, which has exact exchange only at middle range, on PBE: at most 36%, where two electrons are 0.8 Å apart, and none where they meet or are far apart."], "values": {"band_gap_by_HISS_in_eV": 2.06, "excess_of_the_least_direct_gap_over_the_band_gap_by_HISS_in_eV": 0.18}, "structure": {"cell": {"a": 8.125, "b": 8.349, "c": 6.013, "beta": 132.51}, "sites": [["Pb", "4e", 0, 0.3769, 0.25], ["Cu", "4a", 0, 0, 0], ["Cu", "4c", 0.25, 0.25, 0], ["O", "8f", 0.1709, 0.1803, 0.2074]], "relaxed_in": "r²SCAN", "starting_structure": "a measured one from the Crystallography Open Database"}, "notes_on_the_results": {"notes": ["Band gap (HISS): 2.06 eV, indirect, from the zone-boundary point k = (0.5, 0.5, 0) to the zone-boundary point k = (0, 1, 0). The least direct gap is 2.24 eV, at the zone-boundary point k = (0, 1, 0). Spin–orbit coupling, which is left out, may narrow this gap. In our tests on 186 insulators with lead, pooled over methods from PBE and r²SCAN to hybrids and G₀W₀, it took 0.3 eV off the gap in the median, and up to 1.4. r²SCAN's own gap is 0.85 eV, from the zone-boundary point k = (0.5, 0.5, −0.5) to the zone-boundary point k = (0, 1, 0), and its least direct gap is 0.99 eV. Here k is in the reciprocal axes of the conventional cell."]}, "run_times": {"this_calculation": ["HISS single point with band energies (10 atoms, 5×5×5 k-mesh, bands at 7 k-points): 2.0 min on 16 vCPUs (AMD EPYC)."]}}